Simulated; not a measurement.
{"formula": "Sc4O4Se3", "space_group": "Amm2", "property": "Bader charges", "method": {"name": "r²SCAN, with Bader's analysis of the density", "program": "our DFT code", "known_error": "In our tests on over 100 crystals, our DFT code's and VASP's mean charges of an element differed by 0.01 e in the median, and by about 0.3 e at most, in perchlorates, where our DFT code's match a calculation with all the electrons."}, "notes": ["Sites are numbered by element in the order of the structure's list, and are given only where an element's atoms differ by 0.05 e or more.", "A Bader charge is not an oxidation state: in a salt it's usually smaller, and in an alloy it also counts how the atoms share the space.", "Our own script averages the atoms' charges, and gives any maximum of the density on a bond between two like atoms of a non-metal or metalloid to those atoms."], "values": {"mean_charges_e": {"Sc": 2.02, "O": -1.36, "Se": -0.88}, "charges_of_unlike_sites_e": {"Se1": -1.11, "Se2": -0.76}, "mean_basin_volumes_Å3": {"Sc": 9.4, "O": 12.8, "Se": 26.4}}, "structure": {"cell": {"a": 8.048, "b": 3.58, "c": 11.667}, "sites": [["Sc", "2a", 0, 0, 0.0093], ["Sc", "2b", 0.5, 0, 0], ["Sc", "4c", 0.2411, 0, 0.3462], ["O", "2a", 0, 0, 0.4236], ["O", "2b", 0.5, 0, 0.4063], ["O", "4c", 0.246, 0, 0.9388], ["Se", "2a", 0, 0, 0.6968], ["Se", "4c", 0.3492, 0, 0.6712]], "relaxed_in": "r²SCAN", "starting_structure": "a calculated one, made by putting other elements into a structure from the Materials Project or the Crystallography Open Database and relaxing it with the learned potential PET-OMat"}, "ground_state": {"method": "r²SCAN", "program": "our DFT code", "energy_above_hull_meV_per_atom": 49, "magnetic_order": "none"}, "notes_on_the_results": {"notes": ["The remaining notes are on the crystal's structure and ground state.", "At its size, the gap in r²SCAN is typically 20 to 40% too narrow, by our tests, and can be under half the real one."]}, "run_times": {"this_property": ["Our DFT code, r²SCAN single point with Bader charges (11 atoms, 288 k-points): 22 s on 4 vCPUs (AMD EPYC)."]}}